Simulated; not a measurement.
{"formula": "Ta4W3Mo4", "space_group": "C2/m", "property": "relaxed structure and formation energy", "method": {"name": "r²SCAN", "program": "dft", "known_error": "On alloys and other crystals with few anions or none in our tests, it missed measured formation enthalpies by 0.05 eV per atom and volumes by 1.5% on average. Its competing phases and elements may have used any of our builds. Put on one zero, their energies agreed within 0.13 meV per atom in nine of ten, but about one magnetic run in fifty ended in another state."}, "notes": ["A learned potential took the relaxation's first steps, and DFT finished it. No distortion of lower symmetry was looked for, except any that an order of spins or orbitals brings, so the crystal may be unstable against one.", "The values with spin–orbit coupling rest on a further run, with no atom moved. All the others leave it out.", "The hull is built from a list of measured and predicted phases of these elements, in the same method. Most of those were relaxed by a learned potential and then loosely by DFT, which in a few left the potential's cell as it was.", "In our tests the cohesive energies of 22 transition metals missed by 0.4 eV per atom on average, and a compound carries its elements' errors in proportion.", "The states at the Fermi level are averaged over about 0.1 eV.", "A label such as Ta1 counts that element's sites, in the structure's order.", "The formation energy is relative to bcc Ta, bcc W and bcc Mo.", "Our list of phases has no other structure of this formula, so none was compared."], "structure": {"cell": {"a": 28.688, "b": 4.509, "c": 2.802, "beta": 93.48}, "sites": [["Ta", "4i", 0.0899, 0, 0.7177], ["Ta", "4i", 0.2733, 0, 0.1996], ["W", "2a", 0, 0, 0], ["W", "4i", 0.3647, 0, 0.898], ["Mo", "4i", 0.1806, 0, 0.4462], ["Mo", "4i", 0.455, 0, 0.6424]], "relaxed_in": "r²SCAN", "before_relaxation": {"source": "a calculated one from the Alexandria database", "space_group": "C2/m", "cell": {"a": 28.792, "b": 4.523, "c": 2.822, "beta": 93.66}, "sites": [["Ta", "4i", 0.0899, 0, 0.7179], ["Ta", "4i", 0.2734, 0, 0.1972], ["W", "2a", 0, 0, 0], ["W", "4i", 0.3646, 0, 0.8999], ["Mo", "4i", 0.1806, 0, 0.4456], ["Mo", "4i", 0.455, 0, 0.6426]]}}, "values": {"formation_energy_eV_per_atom": -0.1, "energy_above_hull_meV_per_atom": 76, "cohesive_energy_eV_per_atom": 7.21, "band_gap_eV": 0.0, "states_at_fermi_level_per_eV_per_atom": 0.44, "unenhanced_sommerfeld_coefficient_mJ_per_K2_per_mol_of_atoms": 1.03, "density_g_per_cm3": 15.23, "volume_Å3_per_atom": 16.45, "magnetic_order": "none", "formation_energy_with_spin_orbit_eV_per_atom": -0.1, "band_gap_with_spin_orbit_eV": 0.0, "states_at_fermi_level_with_spin_orbit_per_eV_per_atom": 0.43, "dimensions_of_bonding": 3, "is_polar": false, "nearest_neighbours_Å": {"W–Mo": 2.73, "Ta–W": 2.74, "Ta–Mo": 2.75}, "neighbours": {"Ta1": "6 W (1 at 2.74, 2 at 2.79 and 3 at 3.17 Å), 6 Mo (3 at 2.75 to 2.76 and 3 at 3.20 to 3.21 Å) and 2 Ta at 2.80 Å", "Ta2": "6 Mo (3 at 2.77 to 2.79 and 3 at 3.22 to 3.29 Å), 2 W at 2.80 and 3.17 Å and 6 Ta (2 at 2.80, 2 at 2.82 and 2 at 3.16 Å)", "W1": "4 Ta (2 at 2.74 and 2 at 3.17 Å), 8 Mo (4 at 2.76 and 4 at 3.20 Å) and 2 W at 2.80 Å", "W2": "6 Mo (1 at 2.73, 2 at 2.75 and 3 at 3.23 Å), 6 Ta (2 at 2.79, 1 at 2.80 and 3 at 3.17 Å) and 2 W at 2.80 Å", "Mo1": "4 W (2 at 2.75 and 2 at 3.23 Å), 8 Ta (4 at 2.75 to 2.79 and 4 at 3.21 to 3.29 Å) and 2 Mo at 2.80 Å", "Mo2": "6 W (3 at 2.73 to 2.76 and 3 at 3.20 to 3.23 Å), 4 Mo (1 at 2.75, 2 at 2.80 and 1 at 3.17 Å) and 4 Ta (2 at 2.76 and 2 at 3.20 Å)"}, "lowest_mixture_of_other_formulas": [{"formula": "Ta3W2Mo3", "space_group": "Immm", "share_of_atoms": 0.938, "formation_energy_eV_per_atom": -0.181, "structure_is_by_analogy": true}, {"formula": "TaW5", "space_group": "Cmmm", "share_of_atoms": 0.035, "formation_energy_eV_per_atom": -0.076, "structure_is_from": "Alexandria"}, {"formula": "Ta2W3Mo4", "space_group": "P-3m1", "share_of_atoms": 0.026, "formation_energy_eV_per_atom": -0.131, "structure_is_from": "Alexandria"}], "energy_above_that_mixture_meV_per_atom": 76}, "notes_on_the_results": {"notes": ["No lower state came from starting with parallel or opposed spins."]}, "run_times": {"relaxation_and_ground_state": ["The learned potential PET-MAD, first guess at the structure, which DFT may not use (11 atoms): 11 s on 4 vCPUs (Intel Xeon).", "r²SCAN single point, 5 runs (11 atoms): from 11 s (176 k-points, light settings) to 17 s (260 k-points, light settings) on 4 vCPUs (AMD EPYC), summing to 75 s.", "r²SCAN single point, 9 runs: from 8 s (11 atoms, 176 k-points, spin-polarised, light settings) to 40 s (22 atoms, 130 k-points, spin-polarised, light settings) on 16 vCPUs (AMD EPYC), summing to 2.7 min.", "r²SCAN relaxation, 2 runs (11 atoms): 16 s (216 k-points, 6 steps) and 18 s (504 k-points, 5 steps) on 16 vCPUs (AMD EPYC).", "r²SCAN single point with band energies (11 atoms, 240 k-points, bands at 348 k-points): 22 s on 16 vCPUs (AMD EPYC).", "r²SCAN single point with density of states (11 atoms, 98 k-points, 784-point k-mesh for the density of states): 12 s on 16 vCPUs (AMD EPYC).", "r²SCAN+SOC single point with density of states (11 atoms, 98 k-points, 784-point k-mesh for the density of states): 47 s on 16 vCPUs (AMD EPYC).", "Together these used 80 vCPU-minutes."]}}